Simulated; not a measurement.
{"formula": "Rb4CuSi2O7", "space_group": "P-1", "property": "lattice thermal conductivity", "of": {"temperature_K": 600}, "method": {"name": "the phonons' Boltzmann equation with three-phonon, four-phonon and isotope scattering but none by spins, and wave-like tunnelling between branches, on forces from r²SCAN", "program": "The DFT code, phono3py 4.13 and FourPhonon 1.3, with our own scripts for the force constants", "known_error": "In our tests near 300 K, some in PBEsol, crystals that were too anharmonic for this method or had imaginary modes came out at 0.3 to 4 times the measured value."}, "notes": ["The crystal is taken as perfectly ordered, and any mixing of its elements on one kind of site, as in a solid solution, would usually lower the conductivity, and greatly if their masses differ widely.", "The forces are those of the antiferromagnetic state that was calculated, at 0 K. Heat that the spins carry is left out, and so is their scattering of phonons. That scattering would lower the lattice's part, above all where the spins are disordered. In our test at 300 K, MnF₂, MnO and MnTe, and NiO and Fe₂O₃ with a U, came out at 0.7 to 1.4 times their measured conductivities, but Cr₂O₃ at 3.4 times.", "An element's sites are numbered in the order in which the structure lists them.", "Wavevectors q are in the reciprocal axes of the conventional cell.", "The remaining notes are on the crystal's structure and ground state.", "r²SCAN can choose the wrong magnetic order, or give one to a crystal that really has none."], "caution": "Some of these results are doubtful; see the notes after them.", "values": {"conductivity_W_per_m_K": null}, "structure": {"cell": {"a": 6.279, "b": 7.131, "c": 7.156, "alpha": 114.57, "beta": 100.43, "gamma": 107.86}, "sites": [["Rb", "2i", 0.1804, 0.4204, 0.7791], ["Rb", "2i", 0.4357, 0.9567, 0.7235], ["Cu", "1a", 0, 0, 0], ["Si", "2i", 0.2825, 0.4202, 0.275], ["O", "1h", 0.5, 0.5, 0.5], ["O", "2i", 0.0245, 0.2599, 0.267], ["O", "2i", 0.2957, 0.6415, 0.2628], ["O", "2i", 0.3133, 0.2296, 0.0638]], "relaxed_in": "r²SCAN", "starting_structure": "a calculated one from the Materials Project"}, "ground_state": {"method": "r²SCAN", "program": "dft", "energy_above_hull_meV_per_atom": 1, "magnetic_order": "antiferromagnetic"}, "notes_on_the_results": {"notes": ["The conductivity isn't settled, since the calculation gives its phonons a mean width of 16.8% of their frequencies, counting none as over 100%, which is too wide for the method, whose limit is 8%. That width may be the method's error, since the crystal has stiff bonds, with phonons up to 1055 cm⁻¹, and where such bonds swing, as in a molecular ion, this method can overstate four-phonon scattering. Without four-phonon scattering, whose calculated rates are unsure once they are so high, the mean width would be 5.8%. The fitted force constants give no imaginary phonon.", "The solution itself came to 0.77 W/(m K), as a mean over directions. That and the figures below may be far off, and count as no values. In our tests, crystals that were too anharmonic mostly came out at 0.4 to 0.9 times their measured conductivities, but CuI at 4 times. The force constants were fitted to the forces in 70 randomly displaced supercells, with Born charges found by perturbation theory with PBEsol+U, on the crystal as relaxed in that, with a U of 7 eV on Cu.", "By direction, the solution came to 0.64 W/(m K) along a, 0.63 along b and 0.57 along c, and its principal values are 0.46, 0.56 and 1.30. The lowest lies 22° from c.", "The heat capacity is 2.05 MJ/(m³ K). In displacements as large as classical thermal motion's, the cubic forces are 24% of the harmonic ones. The strongest bonds set that figure, which says little of a loosely held atom. Over all the modes, most of which carry little heat, the phonons' widths are on average 16.8% of their frequencies, and would be 5.8% without four-phonon scattering. Four-phonon collisions make 35% of the scattering of those that carry the heat.", "Half of the heat is carried by phonons below 53 cm⁻¹, and nine tenths below 469, in a spectrum that reaches 1055 and whose widest gap runs from 629 to 814. Half is carried by free paths of over 1.4 nm, in modes that hold 2.1% of the heat capacity. Half is carried by phonons that are faster than 2.1 km/s, and half by those that live longer than 0.73 ps. These medians follow whichever modes still carry the heat, so more scattering can raise them. Those figures are of the mean over directions. In the worst one, half of the heat is carried by modes that hold 0.31% of the heat capacity, and the carriers' velocities have a median component that way of 1.4 km/s, and their lifetimes a median of 2.1 ps. In the best, those are 3.0%, 2.0 km/s and 0.48 ps.", "By frequency, in steps of 100 cm⁻¹ from zero, the shares of the heat are 56, 4, 11, 7, 14 and 5%, with 2% above 600. By branch, counted from the lowest at each wavevector, the first 6 carry 18, 18, 15, 1, 1 and 1%, and the other 36 together 46%.", "These are the 8 modes with the largest shares of the heat on this mesh of 729 wavevectors, each with its number of equivalent wavevectors, its frequency, speed and lifetime, and their joint share: branch 3 at q = (1/9, −1/9, 0), ×2, 26 cm⁻¹, 3.7 km/s, 7.0 ps, 2.0%; branch 2 at q = (1/9, 0, 0), ×2, 17 cm⁻¹, 2.6 km/s, 12 ps, 1.7%; branch 3 at q = (0, 0, 1/9), ×2, 25 cm⁻¹, 4.0 km/s, 5.5 ps, 1.7%; branch 3 at q = (0, 1/9, 0), ×2, 31 cm⁻¹, 4.4 km/s, 4.2 ps, 1.5%; branch 2 at q = (0, 1/9, −1/9), ×2, 14 cm⁻¹, 2.6 km/s, 11 ps, 1.4%; branch 1 at q = (1/9, −1/9, 0), ×2, 13 cm⁻¹, 2.0 km/s, 17 ps, 1.4%; branch 1 at q = (0, 1/9, 0), ×2, 11 cm⁻¹, 1.9 km/s, 21 ps, 1.3%; branch 3 at q = (1/9, 0, −1/9), ×2, 28 cm⁻¹, 3.7 km/s, 4.7 ps, 1.3%. The modes nearest Γ also stand for the longer waves that the mesh misses, so their shares, and those of the lowest frequencies, depend on the mesh. The four-phonon rates are sampled at random, so the lifetime and share of a mode that is scattered mostly that way can be far off.", "It would be 43% higher without four-phonon scattering, the same with one isotope of each element, and the same by relaxation times. Tunnelling between modes gives 48% of it, or 0.37 W/(m K), which is left out of the shares of the heat above. Our own correction for the longest sound waves, which phono3py's mesh samples poorly, gives 6% of the conductivity. In grains of 100 nm, whose walls scatter every phonon, it is 0.74 W/(m K), or 96% as much. That includes 0.37 W/(m K) of tunnelling, which was calculated again with the walls' scattering added to the modes' widths. Of the heat in those grains, tunnelling aside, half is carried below 75 cm⁻¹ and nine tenths below 475, and the lowest three branches carry 48%. With tunnelling, the conductivity within such a grain is 0.61 W/(m K) along a, 0.60 along b and 0.55 along c. Tunnelling isn't calculated again for the mean values without four-phonon scattering and with one isotope of each element, but is held at 0.37 W/(m K).", "By the fitted force constants, the lowest optical mode at Γ is 58 cm⁻¹, with 99% of its kinetic energy on Rb (66% on Rb1 and 32% on Rb2); and the lowest mode of the waves that double the cell, at q = (0, 1/2, 0), is 34 cm⁻¹, with 60% of its kinetic energy on Rb (44% on Rb1 and 16% on Rb2), 27% on O and 13% on Si. Under 40 cm⁻¹ the fit can be off by tens of cm⁻¹, and can hide a weak instability. A mode can be low because its atoms are heavy, so these shares needn't show which atom is held most loosely.", "At 600 K its phonons are strongly damped. Heat then also shifts their frequencies, which is left out, and can change the value by a third or more. The widths and the four-phonon share may be too high, and the conductivity too low, since the crystal has stiff bonds, with phonons up to 1055 cm⁻¹, and where such bonds swing, as in a molecular ion, this method can overstate four-phonon scattering.", "A separate calculation of its harmonic spectrum, by frozen waves, found no imaginary mode at its own wavevectors.", "The remaining notes are on the crystal's structure and ground state.", "Without a U, the gap in r²SCAN of a compound with moments on an open d shell can be several times too narrow."]}, "run_times": {"this_property": ["Drawing of randomly displaced supercells: 3 s on 4 vCPUs (Intel Xeon).", "r²SCAN single point, 74 runs (spin-polarised): from 16 s (84 atoms, 4 k-points) to 2.3 min (140 atoms, 8 k-points) on 16 vCPUs (AMD EPYC), summing to 63 min.", "PBEsol+U single point, 3 runs (28 atoms, spin-polarised): from 10 s (24 k-points) to 22 s (80 k-points) on 16 vCPUs (AMD EPYC), summing to 42 s.", "PBEsol+U search for the lowest filling of the orbitals (28 atoms, 6 k-points, spin-polarised, light settings): 23 s on 4 vCPUs (AMD EPYC).", "PBEsol+U relaxation (28 atoms, 24 k-points, spin-polarised, 5 steps): 22 s on 16 vCPUs (AMD EPYC).", "PBEsol+U single point with band energies, 2 runs (28 atoms, 80 k-points, spin-polarised): 18 s (bands at 30 k-points) and 48 s (bands at 80 k-points) on 16 vCPUs (AMD EPYC).", "PBEsol+U DFPT permittivity and Born charges with their ground state (28 atoms, 32 k-points, further k-points of its own for the field's response, spin-polarised): 91 s on 16 vCPUs (AMD EPYC).", "phono3py and FourPhonon, phonon Boltzmann transport with three-phonon scattering and randomly sampled four-phonon processes, after a fit of force constants to given forces (14 atoms, 729 three-phonon q-points): 16 min on 16 vCPUs (AMD EPYC).", "Together these used 22 vCPU-hours."]}}